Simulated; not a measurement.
{"property": "adsorption energy beyond DFT", "adsorbate": "AlMe2Cl", "adsorbate_name": "chlorodimethylaluminium", "adsorbate_formula": "C2H6AlCl", "surface": "bare bixbyite In₂O₃(111)", "series": ["Adsorption of the methylaluminium chlorides on bare bixbyite In₂O₃(111), changing the number of Cl", "Adsorption of compounds of Al on bare bixbyite In₂O₃(111), changing the ligands", "Adsorption of AlMe2Cl on bare oxides, changing the oxide", "Adsorption of AlMe2Cl on bixbyite In₂O₃(111), changing how the surface is ended"], "definition": "The energy of the slab with one adsorbate, less those of the relaxed clean slab and the free adsorbate, so that a negative one means binding. It has no zero-point, thermal or spin–orbit term.", "slab": "The slab was cut from the bulk crystal, with 3 trilayers, of which the lowest is held. Its back is bare and relaxed. Its cell has 72 O and 48 In, and one adsorbate on one side, which is 0.56 per nm².", "structures": "A value beyond DFT is from single points on r²SCAN+rVV10's lattice and structures, and not at its own minimum. The structure with the adsorbate is the lowest found in which it stays whole, from poses that learned potentials proposed. Its Al is bonded to 1 O of the surface; its Cl is bonded to 1 In of the surface.", "methods": {"RPA": "Exact exchange and the RPA's correlation on PBEsol's orbitals, with PAW, cutoffs of 570 eV for the orbitals and 200 eV for the response, and the DFT code's own corrections for that cutoff and for the mesh. It takes the whole slab, without spin, in a cell 22 Å high, with the Γ point, and the free adsorbate in a box. rSE adds renormalised single excitations.", "the functionals": "Plane-wave PAW DFT, with a dipole correction and Gaussian smearing of 0.01 eV, extrapolated to none. r²SCAN+rVV10 relaxed the slabs at a cutoff of 570 eV with the Γ point. rev-vdW-DF2, RPBE-D3, HSE06-D3 and ωB97M-V are self-consistent single points on those structures, at 510 eV (570 for ωB97M-V). D3 is the dftd3 library's, with zero damping for RPBE and Becke–Johnson damping for HSE06. The free adsorbate is in a box, at Γ, relaxed from a conformer that the learned potential OrbMol chose. The DFT code's cutoffs are the middle of a smooth edge, and its single points have its search for lower electronic states. The slab's runs have no spin, and that with the adsorbate was tested for a magnetic state."}, "known_errors": {"beyond DFT": "This sort of face and adsorbate is unchecked against measurements. Against 25 measured energies of small molecules on bare MgO, TiO₂ and ZnO, RPA+rSE erred by 0.15 eV (24%) on average, nearly all by binding too strongly, which met our marks; RPA erred by 0.09 eV (15%) on average, which met our marks; r²SCAN+rVV10 erred by 0.12 eV (20%) in the same cases. In 76 adsorptions on covalent faces, mostly weak ones (with a median of 0.4 eV), correcting a cluster to CCSD(T) moved RPA+rSE by 0.03 eV (6%) on average, and the RPA alone lay 0.09 eV (17%) from the result. In tests of convergence alone, a finer mesh or a higher response cutoff moved the RPA by 0.01 eV (1%) on average.", "the functionals": "Against 25 measured energies of small molecules on bare MgO, TiO₂ and ZnO, r²SCAN+rVV10 passed our check. It missed them by 0.12 eV on average (20% of their mean), always binding too strongly, and changes between like cases by 0.08 eV (23%). The other methods' errors in the energies were 9% in rev-vdW-DF2, 17% in RPBE-D3, 24% in HSE06-D3 and 19% in ωB97M-V. None of those adsorbates had Al or Cl, so this case counts as unchecked. In 76 adsorptions of molecules on silicon and, less often, its oxide and nitride, mostly weak ones, the mean differences from our values corrected to CCSD(T) were 8% (0.05 eV) for r²SCAN+rVV10, 10% for rev-vdW-DF2, 12% for ωB97M-V, 15% for RPBE-D3 and 17% for HSE06-D3. In 70 random cases, two searches that were at least as thorough as this one differed by over 0.05 eV in five (by up to 1.2 eV, or about 50%), and in a sixth only one of them found a minimum with the molecule whole. So a lower structure is missed in a few per cent or more. In 25 cases, 1.3 to 2 times the area moved the energy by 0.02 eV on average (1%), and 0.19 at most. In 27 cases on nine crystalline faces, a slab half as thick again moved it by 0.01 eV on average (1%) and 0.08 at most, but on rutile TiO₂(110) the thickness moved it by up to 0.3 eV (12%)."}, "notes": ["The energies count from a single molecule, but its vapour can be largely dimers or larger clusters, from which it would bind less strongly."], "doubts": ["Some of these results are doubtful; see the notes after them."], "adsorption_energy_eV": {"RPA+rSE": -2.85, "RPA": -2.77, "r²SCAN+rVV10": -3.1, "rev-vdW-DF2": -2.68, "RPBE-D3": -2.5, "HSE06-D3": -3.19, "ωB97M-V": -3.18}, "agreement": "All the methods agree on the sign.", "parts_of_RPA+rSE_eV": {"without_correlation": -2.27, "RPA_correlation": -0.5, "single_excitations": -0.08}, "structure": {"about": "In Å, from the slab's nearest atom, with z along the outward normal.", "cell_ang": [[14.324, 0.0, 0.0], [-7.162, 12.405, 0.0], [0.0, 0.0, 29.0]], "adsorbate": ["Al 0.40 -0.42 1.70", "C 1.79 0.71 2.47", "H 1.41 1.71 2.70", "H 2.65 0.84 1.80", "H 2.17 0.29 3.41", "C -1.16 -1.12 2.63", "H -1.89 -0.33 2.83", "H -0.90 -1.57 3.59", "H -1.68 -1.88 2.04", "Cl 1.55 -2.46 0.99"], "nearest_atoms_of_the_slab": ["O 0.00 0.00 0.00", "O 3.54 0.20 -0.62", "In -0.21 -2.02 -1.02", "O -1.96 -3.12 -0.46", "O 1.93 2.84 -0.48", "In 3.60 -1.76 -1.35", "O 1.54 -1.25 -1.97", "In 1.64 0.87 -1.27", "O -3.48 0.05 -0.10", "O 0.30 -3.96 -1.76", "O 3.52 -3.84 -1.52", "In 1.83 -5.33 -1.19", "In -1.76 1.01 -0.93", "In -3.52 -1.82 -1.17"]}, "notes_on_the_results": {"doubts": ["In the product from another start the highest filled level lies on the slab, and in HSE06 is 1.9 eV above that of the clean one, when both are counted from the vacuum on the slab's far side. That is close to the clean one's gap on the relaxations' mesh (2.4 eV), given that a transfer of charge also shifts the bands. So electrons have probably gone into the slab's conduction band. That energy may then depend more than usual on the coverage and the functional, and a self-trapped state, which could be lower, wasn't searched for."]}, "run_times": ["the RPA on PBEsol's orbitals, in the DFT code, 2 runs (120 to 130 atoms): 110 to 111 s each on one H200.", "the RPA on PBEsol's orbitals, for the free adsorbate, in the DFT code (10 atoms): 28 s on one H100."]}